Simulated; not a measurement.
{"formula": "Ag3Zn4", "space_group": "Immm", "property": "orbital make-up of the electronic states", "method": {"name": "r²SCAN, with Löwdin's projections of the states", "program": "our DFT code", "known_error": "In our tests on 61 crystals, our DFT code and VASP agreed within 0.05 eV on a centre and 1 point on a share nine times in ten, but another choice of orbitals often changes a share by 10 to 60% of itself, and typically moves a centre by 0.1 eV, or by 0.3 for an early metal's d and 0.7 for a metal's p."}, "notes": ["Our DFT code projects the states on free atoms' orbitals, made orthogonal by Löwdin's method, and our own script averages over energy, so counts and shares are approximate.", "A shell's centre is the mean energy of the middle 80% of its filled states, over all its element's atoms, and its marks are the means around their 10% and 90% points. Its count includes its share of the bonds, so a formally empty shell has one too.", "In our tests against measurement (in arXiv:1505.05245 and arXiv:2007.11150), r²SCAN put the d states of Zn and Cd 1.6 to 3.2 eV too high.", "Energies are from the Fermi level, and states are counted down to −12 eV, or −17 for Zn 3d. A shell may have gaps between its marks, so its centre is a mean and needn't be a level. Weight in a distant band can pull a mark far out, and the centre too.", "Densities of states are of both spins, and are converged to about 5%, except beside narrow peaks and in dips. Those at the Fermi level are averaged over about 0.1 eV, so beside a steep edge they take in its tail."], "caution": "Some of these results are doubtful; see the notes after them.", "structure": {"cell": {"a": 2.984, "b": 3.46, "c": 20.754}, "sites": [["Ag", "2a", 0, 0, 0], ["Ag", "4i", 0, 0, 0.1447], ["Zn", "4i", 0, 0, 0.2835], ["Zn", "4i", 0, 0, 0.4281]], "relaxed_in": "r²SCAN", "starting_structure": "a calculated one from the Alexandria database"}, "values": {"filled_shells": {"Ag 4d": {"electrons_per_atom": 9.9, "centre_eV": -5.49, "lower_mark_eV": -7.0, "upper_mark_eV": -4.5}, "Zn 3d": {"electrons_per_atom": 10.0, "centre_eV": -7.91, "lower_mark_eV": -8.4, "upper_mark_eV": -7.1}}, "states_at_the_fermi_level_per_eV_per_atom": 0.22, "mean_states_per_eV_per_atom_in_ranges_from_the_fermi_level": {"−1.5 to 0 eV": 0.26, "−0.3 to 0 eV": 0.24, "0 to 0.3 eV": 0.22, "0 to 1.5 eV": 0.22}, "shares_at_the_fermi_level_percent": {"Ag 4d": 6, "Zn 3d": 1, "the rest": 93}, "states_at_the_fermi_level_per_eV_per_atom_of_its_element": {"Ag 4d": 0.033, "Zn 3d": 0.004}}, "ground_state": {"method": "r²SCAN", "program": "our DFT code", "energy_above_hull_meV_per_atom": 29, "magnetic_order": "none"}, "notes_on_the_results": {"notes": ["Within 1.5 eV of the Fermi level the density of states, per eV and atom and averaged over about 0.1 eV, is highest (0.28) at −1.10 eV. Within 1.5 eV of the Fermi level it is lowest (0.20) at +1.05 eV.", "The rest of the states lies in shells that aren't named, such as most elements' outer s, or in no orbital, as between the atoms. At the Fermi level it is so large that the named shells are a poor description. Most metals' empty p shells aren't projected on, so their neighbours' counts and shares take in part of that weight.", "The remaining notes are on the crystal's structure and ground state.", "Started from a learned potential's guess instead, DFT relaxes the crystal into another form, with space group I4/mmm and 15.28 Å³ per atom, which is 4 meV per atom lower.", "Another structure of this formula, one from OQMD in space group P6_3/m, lies 11 meV per atom below the crystal."]}, "run_times": {"this_property": ["Our DFT code, r²SCAN single point with density of states (7 atoms, 12×12×12 k-mesh, 22×22×22 k-mesh for the density of states): 63 s on 16 vCPUs (Intel Xeon)."]}}